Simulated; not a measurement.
{"formula": "TaNbV2O6", "space_group": "R3", "property": "lattice thermal conductivity", "of": {"temperature_K": 300}, "method": {"name": "the phonons' Boltzmann equation with three-phonon, four-phonon and isotope scattering but none by spins, and wave-like tunnelling between branches, on forces from r²SCAN+U", "program": "The DFT code, phono3py 4.13 and FourPhonon 1.3, with our own scripts for the force constants", "known_error": "Our test against measurement left out runs that failed such a check."}, "notes": ["Ta and Nb are ordered here on sites with like surroundings, over which a real sample may mix them at random. The conductivity is the ordered model's. Scattering by disorder is left out, so the disordered alloy's may be several times lower, above all where it mixes unlike masses.", "An element's sites are numbered in the order in which the structure lists them.", "Wavevectors q are in the reciprocal axes of the conventional cell.", "The values leave out spin–orbit coupling.", "The remaining notes are on the crystal's structure and ground state.", "r²SCAN+U can choose the wrong magnetic order, or give one to a crystal that really has none."], "caution": "Some of these results are doubtful; see the notes after them.", "structure": {"cell": {"a": 5.176, "c": 14.615}, "sites": [["Ta", "3a", 0, 0, 0], ["Nb", "3a", 0, 0, 0.4988], ["V", "3a", 0, 0, 0.3107], ["V", "3a", 0, 0, 0.8094], ["O", "9b", 0.0199, 0.3349, 0.069], ["O", "9b", 0.0344, 0.6759, 0.5749]], "relaxed_in": "r²SCAN+U (U = 1 eV on V)", "starting_structure": "a calculated one from the Alexandria database"}, "values": {"conductivity_W_per_m_K": null}, "ground_state": {"method": "r²SCAN+U", "program": "dft", "energy_above_hull_meV_per_atom": 92, "magnetic_order": "antiferromagnetic"}, "notes_on_the_results": {"notes": ["The conductivity isn't settled, since the fitted force constants miss the cubic forces by 27.7%, where the limit is 25%. That is a failure of the fit, which in a magnet or a metal can come of the electrons changing their state as the atoms move.", "The solution itself came to 11.1 W/(m K), as a mean over directions. That and the figures below may be far off, and count as no values. The force constants were fitted to the forces in 70 randomly displaced supercells, with Born charges found by perturbation theory with PBEsol+U, on the crystal as relaxed in that, with a U of 3.5 eV on Nb and 2.4 eV on V.", "By direction, the solution came to 10.2 W/(m K) in the plane of a and b, and 13.0 along c.", "The forces are those of the antiferromagnetic state that was calculated, at 0 K. Its spins or orbitals then have less symmetry than the crystal, so the fit averages the force constants over their domains, and misses the harmonic forces by 4.1%. Heat that the spins carry is left out, and so is their scattering of phonons. That scattering would lower the lattice's part, above all where the spins are disordered. In our test at 300 K, MnF₂, MnO and MnTe, and NiO and Fe₂O₃ with a U, came out at 0.7 to 1.4 times their measured conductivities, but Cr₂O₃ at 3.4 times.", "The heat capacity is 2.87 MJ/(m³ K). In displacements as large as classical thermal motion's, the cubic forces are 19% of the harmonic ones. The strongest bonds set that figure, which says little of a loosely held atom. Over all the modes, most of which carry little heat, the phonons' widths are on average 1.6% of their frequencies. Four-phonon collisions make 3% of the scattering of those that carry the heat.", "Half of the heat is carried by phonons below 66 cm⁻¹, and nine tenths below 151, in a spectrum that reaches 672 and whose widest gap runs from 370 to 431. Half is carried by free paths of over 63 nm, in modes that hold 0.75% of the heat capacity. Half is carried by phonons that are faster than 3.3 km/s, and half by those that live longer than 17 ps. These medians follow whichever modes still carry the heat, so more scattering can raise them.", "By frequency, in steps of 25 cm⁻¹ from zero, the shares of the heat are 5, 33, 22, 17, 9, 2, 2, 2 and 2%, with 4% above 225. By branch, counted from the lowest at each wavevector, the first 6 carry 33, 25, 31, 1, 1 and 1%, and the other 24 together 8%.", "These are the 8 modes with the largest shares of the heat on this mesh of 1,089 wavevectors, each with its number of equivalent wavevectors, its frequency, speed and lifetime, and their joint share: branch 3 at q = (1/11, 0, 0), ×6, 40 cm⁻¹, 6.0 km/s, 77 ps, 8.4%; branch 3 at q = (0, 0, 1/3), ×2, 46 cm⁻¹, 6.0 km/s, 72 ps, 3.4%; branch 1 at q = (1/11, 0, 0), ×6, 18 cm⁻¹, 3.3 km/s, 100 ps, 3.3%; branch 2 at q = (1/11, 0, 0), ×6, 29 cm⁻¹, 4.1 km/s, 58 ps, 3.0%; branch 3 at q = (1/11, 0, 1/3), ×6, 66 cm⁻¹, 6.2 km/s, 21 ps, 2.5%; branch 1 at q = (0, 1/11, 1/3), ×6, 28 cm⁻¹, 3.3 km/s, 73 ps, 2.4%; branch 3 at q = (0, 1/11, 1/3), ×6, 69 cm⁻¹, 6.5 km/s, 17 ps, 2.1%; branch 3 at q = (1/11, 1/11, 0), ×6, 69 cm⁻¹, 5.6 km/s, 25 ps, 1.9%. The modes nearest Γ also stand for the longer waves that the mesh misses, so their shares, and those of the lowest frequencies, depend on the mesh.", "It would be 3% higher without four-phonon scattering, the same with one isotope of each element, and the same by relaxation times. Tunnelling between modes gives 2% of it, or 0.21 W/(m K), which is left out of the shares of the heat above. Our own correction for the longest sound waves, which phono3py's mesh samples poorly, gives 13% of the conductivity. In grains of 100 nm, whose walls scatter every phonon, it is 6.35 W/(m K), or 57% as much. That includes 0.22 W/(m K) of tunnelling, which was calculated again with the walls' scattering added to the modes' widths. Of the heat in those grains, tunnelling aside, half is carried below 84 cm⁻¹ and nine tenths below 204, and the lowest three branches carry 81%. With tunnelling, the conductivity within such a grain is 5.83 W/(m K) along a, 5.83 along b and 7.39 along c.", "By the fitted force constants, the lowest optical mode at Γ is 154 cm⁻¹, moving the atoms mostly perpendicular to c, with 32% of its kinetic energy on Ta, 28% on V (18% on V2), 24% on Nb and 16% on O; and the lowest mode of the waves that double the cell, at q = (0, 1/2, 1), is 78 cm⁻¹, with 47% of its kinetic energy on Ta, 20% on V (11% on V2), 18% on Nb and 15% on O. A mode can be low because its atoms are heavy, so these shares needn't show which atom is held most loosely.", "A separate calculation of its harmonic spectrum, by frozen waves, found no imaginary mode at its own wavevectors.", "The remaining notes are on the crystal's structure and ground state.", "In its magnetic order, a distortion strains the crystal by up to 1.5% and shifts atoms by up to 0.05 Å, which is averaged out in the structure that is given.", "The crystal has moments on Nb, which has no U, and in our tests on such compounds the gap in r²SCAN+U was typically a third of HSE06's."]}, "run_times": {"this_property": ["Drawing of randomly displaced supercells: 2 s on 4 vCPUs (AMD EPYC).", "r²SCAN+U single point, 74 runs (spin-polarised): from 70 s (60 atoms, 3×3×3 k-mesh) to 11 min (100 atoms, 48 k-points) on 16 vCPUs, summing to 4.6 h.", "PBEsol+U single point, 4 runs (20 atoms, spin-polarised): from 17 s (24 k-points, light settings) to 32 s (48 k-points) on 4 vCPUs (AMD EPYC), summing to 91 s.", "PBEsol+U single point (20 atoms, 196 k-points, spin-polarised): 47 s on 16 vCPUs (AMD EPYC).", "PBEsol+U search for the lowest filling of the orbitals, 2 runs (20 atoms, 18 k-points, spin-polarised, light settings): 15 to 76 s each on 4 vCPUs (AMD EPYC).", "PBEsol+U relaxation (20 atoms, 48 k-points, spin-polarised, 7 steps): 23 s on 16 vCPUs (AMD EPYC).", "PBEsol+U single point with band energies, 3 runs (20 atoms, 196 k-points, spin-polarised): from 43 s (bands at 30 k-points) to 56 s (bands at 146 k-points) on 16 vCPUs (AMD EPYC), summing to 2.5 min.", "PBEsol+U DFPT permittivity and Born charges with their ground state (20 atoms, 108 k-points, further k-points of its own for the field's response, spin-polarised): 4.2 min on 16 vCPUs (AMD EPYC).", "phono3py and FourPhonon, phonon Boltzmann transport with three-phonon scattering and randomly sampled four-phonon processes, after a fit of force constants to given forces (10 atoms, 1,089 three-phonon q-points): 4.3 min on 16 vCPUs (Intel Xeon).", "Together these used 78 vCPU-hours."]}}